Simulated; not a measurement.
{"formula": "MgNi5Al4", "space_group": "P4/mmm", "property": "plasma frequency and Fermi velocity", "method": {"name": "r²SCAN", "program": "The DFT code and BoltzTraP2 26.3.1", "known_error": "In our tests on 28 metals, its plasma frequencies missed the measured ones by 13% in the median and were mostly too high, most of all in the magnets Fe and FeSn, at 1.7 and 2.6 times the measured."}, "notes": ["BoltzTraP2 interpolated the bands from 2760 irreducible k-points. The sums over the Fermi surface are at 300 K, without spin–orbit coupling. The plasma frequency is Drude's, unscreened. All electrons are taken to have one mean free path λ, which isn't calculated. Correlations that make electrons heavier are left out."], "structure": {"cell": {"a": 2.865, "c": 14.799}, "sites": [["Mg", "1a", 0, 0, 0], ["Ni", "1d", 0.5, 0.5, 0.5], ["Ni", "2h", 0.5, 0.5, 0.1179], ["Ni", "2h", 0.5, 0.5, 0.3076], ["Al", "2g", 0, 0, 0.2088], ["Al", "2g", 0, 0, 0.4034]], "relaxed_in": "r²SCAN", "starting_structure": "a calculated one from the Alexandria database"}, "values": {"plasma_frequency_eV": 6.17, "rms_fermi_velocity_1e5_m_per_s": 6.18, "resistivity_times_mean_free_path_1e-16_ohm_m2": 8.28, "lowest_plasma_frequency_eV": 5.67, "highest_plasma_frequency_eV": 6.41, "resistivity_times_mean_free_path_along_best_axis_1e-16_ohm_m2": 7.58, "resistivity_times_mean_free_path_along_worst_axis_1e-16_ohm_m2": 10.2}, "ground_state": {"method": "r²SCAN", "program": "dft", "energy_above_hull_meV_per_atom": 4, "magnetic_order": "none"}, "notes_on_the_results": {"notes": ["The plasma frequency is 6.41 eV in the ab plane and 5.67 along c, with a root mean square of 6.17. On their own k-mesh, these sums have 0.46 states per eV and atom at the Fermi level.", "The resistivity times λ is 7.58 × 10⁻¹⁶ Ω m² in the ab plane and 10.2 along c, with a harmonic mean of 8.28."]}, "run_times": {"this_property": ["r²SCAN single point with band energies (10 atoms, 392 k-points, bands at 77 k-points): 15 s on 4 vCPUs (AMD EPYC).", "r²SCAN single point with band energies, 10 runs (10 atoms, 392 k-points): from 8 s (bands at 180 k-points) to 27 s (bands at 1,056 k-points) on 16 vCPUs, summing to 2.5 min.", "BoltzTraP2, band interpolation and Boltzmann transport, 5 runs (10 atoms): from 7 s (7 bands, 180 irreducible k-points) to 56 s (7 bands, 2,760 irreducible k-points) on 4 vCPUs (AMD EPYC), summing to 91 s.", "Together these used 46 vCPU-minutes."]}}